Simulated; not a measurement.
{"property": "capture of carriers at a defect's level", "host": "wurtzite AlN", "formula": "AlN", "space_group": "P6_3mc", "defect": "B on a site of Al", "symbol": "B_Al", "level": "(+1/0)", "series": ["Capture at the levels of B_Al in wurtzite AlN", "Capture at the (+1/0) level of B_Al in wurtzite AlN, alone and with a neighbouring defect", "Capture at the (+1/0) level of defects on a site of Al in wurtzite AlN", "Capture at the (+1/0) level of B on a cation's site, in several hosts"], "method": "Every value is calculated by DFT, and not measured, in our plane-wave PAW DFT code. Each is under its method's name: the screened hybrid HSE06; DD-r²SCAN, which is r²SCAN with a share of 1/ε∞ = 0.236 of unscreened exact exchange; the middle-range hybrid HISS; or plain r²SCAN, whose gap is too narrow. The cell has 160 sites, on r²SCAN's lattice, with one mean-value k-point and smooth cutoffs centred on 480 eV (HSE06 and HISS) and 510 eV (DD-r²SCAN and r²SCAN). Each charge's start came from a search of many sites, shapes and spins in r²SCAN and HSE06, on an earlier build. HSE06 relaxed those starts. To find two states that a downhill path joins, one charge's structure is then given the other charge and relaxed. Each method relaxed both states at those spins, and followed each along the line through the minima, with closed shells kept unpolarised. Lower electronic states were searched for at both minima's structures, and not at the other points. The points take a looser SCF tolerance than the default, which moved a test's energy by under 0.2 meV. Where the carrier leaves its orbital on the defect, the difference of the two curves is extended as a straight line. Levels have Kumagai and Oba's correction (Phys. Rev. B 89, 195205), and count from that method's own band edges. The ions beyond the cell are added, as a second vibration that a point charge displaces, to the relaxation energies, Huang–Rhys factors, light, barriers and cross-sections. Cross-sections follow Alkauskas, Yan and Van de Walle (Phys. Rev. B 90, 075202), on each method's anharmonic curves. All take HSE06's electron–phonon coupling with the bands within 26 meV of the edge, uncorrected for the cell's charge, and a point charge's Sommerfeld factor at HSE06's harmonic mean mass. That analysis is by our own code. There is no spin–orbit coupling, dispersion term, vibrational entropy or narrowing of the gap by vibrations.", "lab_check": {"result": "This kind missed most of the marks that were set before it was compared with measurements. Only its levels passed. The figures are HSE06's, mostly for Si, Ge and GaN, and no gate oxide or silicon nitride was checked.", "levels": "Passed in HSE06 and DD-r²SCAN, and missed in the other two. 55 of 57 were found, and missed by 0.13 eV on average (10% of the gap), and by up to 0.67. DD-r²SCAN's missed by 0.13, HISS's by 0.18 and r²SCAN's by 0.28. Differences within a host missed by 0.14 eV, which is 90% of their mean size, though those over 0.2 eV had the right sign in 93% of pairs. The only three in oxides (Ga₂O₃ and ZnO) were all about 0.4 eV too shallow (34 to 71% of their depth). HSE06's gaps of GaN and AlN are 8% too narrow, and the other hybrids' 5 to 16% too wide. Oxides' gaps may be further off.", "relaxation_energies": "Missed. 20 were too large by 0.17 eV on average (53% of the measured mean), as an offset and not a factor, and the other hybrids' were larger still. In GaN about 0.07 eV of that comes from how the measured ones are defined. Changes within a host were good to 28%, and those over 0.1 eV had the right sign in 96% of pairs. Ten phonon energies were 37% too low, largely as they leave out the ions beyond the cell.", "light": "Missed. All 16 energies were too low, by 0.45 eV on average (17%; DD-r²SCAN's missed by 12% and HISS's by 11%) and by up to 1.3 in ZnO, though changes over 0.2 eV within a host all had the right sign. Ten widths in GaN were within 11% on average, but their order was unreliable.", "cross_sections": "Missed badly. 30 of 44 got a value. The 16 that release under three times their relaxation energy were off by a median factor of 10, and by up to 10⁵. The other 14 were off by a median factor of about 6,000, and by up to 10¹⁰ or more, nearly all too low, as were all 7 at attractive centres.", "barriers": "Missed. The cross-sections' own had a value for only 11, which missed by 0.02 eV on average, or as much as their size. Of the 16 classical barriers on the curves, 8 were under 0.1 eV, and the rest were 0.12 to 2.3 eV. So a high barrier or a small cross-section here doesn't show that the real capture is slow."}, "known_error": "A random sample, of 69 levels of 25 defects, was repeated in HSE06 in a cell about twice as large, at one k-point. In gaps over 2 eV the levels moved by 0.3% of the gap on average, the relaxation energies by 1.5% of their mean and the barriers by 5% of theirs. In narrower gaps those were 1.3%, 7% and 27%, the last mostly in a few cases. Cross-sections typically moved under twofold, but at worst by over 10⁵ (in Ge). By the later, fuller set of those repeats, about one in nine distances between the minima, and one in seven Huang–Rhys factors, moved by 10% or more. Searching 26 crossings in all coordinates changed their barriers by about 20% of their mean, and lowered 5 by over 0.1 eV. In a small cell, VASP's HSE06 repeated 172 sums of the two relaxation energies to 0.3% of their mean in the wider gaps, and to 0.5% in the narrower. In one more it ended in another electronic state, and was 55% higher. A barrier that rests on an extended curve is rough. Searching 61 defects again, with three times the random moves, found a lower state at 7 of their 183 stable charges (4%).", "definitions": "Q is the mass-weighted distance along the straight line from the higher charge's minimum (x = 0) to the lower's (x = 1). A charge's relaxation energy is its energy at the other's structure above its own minimum. Its phonon energy is from the cell's curvature along Q about that minimum, and its Huang–Rhys factor counts the phonons in its relaxation. A barrier on the curves is the least classical energy at which the two states meet, with the carrier at its band's edge. Tunnelling or a crossing off the line can make a real activation energy far lower, and a repulsive centre's field adds to it. Marcus's is (released − λ)²/4λ, for the mean relaxation energy λ, where the two are within twofold. A capture is inverted if it releases more than the final charge's relaxation energy. Light's energies are vertical ones, between the level and that band's edge. They're given where they lie in the gap and both charges keep the carrier on the defect, and don't show that it glows. A width is at half height, for a Gaussian. It takes one vibration along the line for all those in the cell, and so is narrower than they would give wherever soft and stiff ones both take part. A cross-section is for direct capture by many phonons alone, into one final structure, and is the coefficient over √(3kT/m), with the density-of-states mass. It leaves out capture through excited or hydrogen-like states, other vibrations, Auger capture and light, so a real one can be far larger. The carrier is taken to be in its band, though many oxides trap holes by themselves. A host's atom between the sites, with an empty site beside it, has sometimes just swung aside by about 1 Å, with its bonds whole. A small v is a vacancy.", "notes_with_values_in_HSE06_unless_they_name_another_method": ["Some of these results are doubtful; see the notes after them."], "band_gap_eV": {"HSE06": 5.59, "DD-r²SCAN": 6.65, "HISS": 6.62, "r²SCAN": 4.91}, "level_above_valence_band_eV": {"HSE06": 0.54, "DD-r²SCAN": 1.2, "HISS": 1.15, "r²SCAN": 0.07}, "distance_between_the_minima_u½Å": {"HSE06": 3.09, "DD-r²SCAN": 3.11, "HISS": 3.17, "r²SCAN": 2.99}, "longest_move_of_an_atom_Å": {"HSE06": 0.51, "DD-r²SCAN": 0.51, "HISS": 0.52, "r²SCAN": 0.5}, "part_of_each_relaxation_energy_from_ions_beyond_the_cell_eV": 0.2, "states": [{"charge": 1, "net_spin_μB": 1, "structure_in_HSE06": "One B lies 0.52 Å from a 4-fold site of Al, with 3 N at 1.52 to 1.53 Å.", "relaxation_is_a_rough_one_from_an_extended_curve_in": "HSE06, DD-r²SCAN, HISS and r²SCAN", "relaxation_energy_eV": {"HSE06": 1.67, "DD-r²SCAN": 2.08, "HISS": 2.32, "r²SCAN": 1.45}, "phonon_energy_meV": {"HSE06": 48, "DD-r²SCAN": 51, "HISS": 51, "r²SCAN": 48}, "Huang_Rhys_factor": {"HSE06": 32.0, "DD-r²SCAN": 39.0, "HISS": 43.0, "r²SCAN": 28.0}}, {"charge": 0, "net_spin_μB": 0, "structure_in_HSE06": "One B lies on a 4-fold site of Al, with 4 N at 1.66 to 1.68 Å.", "relaxation_energy_eV": {"HSE06": 1.48, "DD-r²SCAN": 1.45, "HISS": 1.49, "r²SCAN": 1.37}, "phonon_energy_meV": {"HSE06": 69, "DD-r²SCAN": 67, "HISS": 68, "r²SCAN": 66}, "Huang_Rhys_factor": {"HSE06": 20.0, "DD-r²SCAN": 21.0, "HISS": 21.0, "r²SCAN": 19.0}}], "electron_capture": {"reaction": "B_Al(+1) + e⁻ → B_Al(0)", "centre": "attractive", "energy_released_eV": {"HSE06": 5.05, "DD-r²SCAN": 5.44, "HISS": 5.47, "r²SCAN": 4.83}, "barrier_on_the_curves_eV": {"HSE06": "over 2.5", "DD-r²SCAN": "over 2.5", "HISS": "over 2.5", "r²SCAN": "over 2.5"}, "Marcus's_barrier_eV": {"HSE06": 1.91, "DD-r²SCAN": 1.91, "HISS": 1.67, "r²SCAN": 2.08}, "emitted_light_eV": {"HSE06": 3.57, "DD-r²SCAN": 3.99, "HISS": 3.97, "r²SCAN": 3.47}, "its_width_at_0_K_eV": {"HSE06": 0.48, "DD-r²SCAN": 0.48, "HISS": 0.48, "r²SCAN": 0.47}, "doubts_on_the_cross_section": "In HSE06 the capture releases over three times its relaxation energy, where one vibration gives far too little, and other routes usually take over. The coupling along the line is very weak, as it is where symmetry forbids it, so other vibrations, or a band just past the edge, may carry the capture. An attractive centre often captures much faster through its hydrogen-like states.", "direct_multiphonon_cross_section_at_300_K_cm²": {"HSE06": "under 1e-24", "DD-r²SCAN": "under 1e-24", "HISS": "under 1e-24", "r²SCAN": "under 1e-24"}, "in_HSE06": {"coupling_eV_per_u½Å": 0.002, "coupling_taken_at": "B_Al(+1)", "Sommerfeld_factor_at_300_K": 11.0}}, "hole_capture": {"reaction": "B_Al(0) + h⁺ → B_Al(+1)", "centre": "neutral", "energy_released_eV": {"HSE06": 0.54, "DD-r²SCAN": 1.2, "HISS": 1.15, "r²SCAN": 0.07}, "barrier_rests_on_an_extended_curve_in": "HSE06, DD-r²SCAN, HISS and r²SCAN", "Marcus's_barrier_eV": {"HSE06": 0.17, "DD-r²SCAN": 0.05, "HISS": 0.07, "r²SCAN": 0.32}, "absorbed_light_that_frees_the_carrier_eV": {"HSE06": 2.02, "DD-r²SCAN": 2.66, "HISS": 2.64, "r²SCAN": 1.44}, "direct_multiphonon_cross_section_at_300_K_cm²": {"HSE06": 1.8e-19, "DD-r²SCAN": 1e-16, "HISS": 7.4e-18, "r²SCAN": 7.4e-22}, "its_range_among_the_hybrids_in_decades": 2.7, "in_HSE06": {"coupling_eV_per_u½Å": 0.03, "coupling_taken_at": "B_Al(+1)", "Sommerfeld_factor_at_300_K": 1.0, "coefficient_at_300_K_cm³_per_s": 1.7e-12, "cross_section_cm²": {"150 K": 3.1e-22, "450 K": 3.6e-18}, "its_activation_energy_near_300_K_eV": 0.22}}, "agreement_between_methods": {"the_level_lies": {"in the gap's lower half": "HSE06, DD-r²SCAN, HISS and r²SCAN"}, "the_lower_barrier_on_the_curves_is": {"the hole's": "HSE06, DD-r²SCAN, HISS and r²SCAN"}, "the_electron's_capture_is": {"inverted": "HSE06, DD-r²SCAN, HISS and r²SCAN"}, "the_hole's_capture_is": {"not inverted": "HSE06, DD-r²SCAN, HISS and r²SCAN"}, "range_of_λ_among_the_hybrids_as_percent_of_its_mean": 19}, "atoms_in_HSE06": {"orbital_that_takes_the_carrier": "By Löwdin's projections at x = 0.4 and one k-point, which can make like atoms differ, it has 60% on N4 (mostly p), and 3% on the half of the atoms that is furthest from the defect.", "bonds_and_near_distances_that_change_most_Å_from_+1_to_0": ["N4–B1 2.695 → 1.676", "N2–B1 1.526 → 1.675", "N3–B1 1.526 → 1.672", "N1–B1 1.525 → 1.657", "Al1–N1 1.991 → 1.918", "Al3–N4 1.881 → 1.936"], "columns": "atom | place at x = 0, in Å from the defect's middle | move to x = 1, in Å | moments at x = 0 and 1, in μB | Bader charges likewise", "nearest_atoms": ["B1 | 0.00 0.00 0.00 | 0.42 0.24 -0.15 | 0.01 0.00 | 2.23 2.16", "N1 | 0.35 0.20 1.47 | 0.07 0.04 0.03 | 0.02 0.00 | -2.41 -2.40", "N2 | -0.97 0.97 -0.67 | 0.01 0.06 -0.03 | 0.01 0.00 | -2.41 -2.39", "N3 | 0.35 -1.33 -0.67 | 0.07 -0.01 -0.03 | 0.01 0.00 | -2.41 -2.39", "N4 | 2.21 1.28 -0.87 | -0.42 -0.24 0.17 | 0.70 0.00 | -1.75 -2.39", "Al1 | 1.94 1.12 2.22 | 0.01 0.00 0.02 | 0.00 0.00 | 2.48 2.48", "Al2 | 2.00 1.16 -2.76 | -0.07 -0.04 0.12 | 0.03 0.00 | 2.49 2.48", "Al3 | 3.60 0.22 -0.17 | -0.13 0.01 -0.01 | 0.03 0.00 | 2.48 2.48"]}, "curves_in_HSE06": {"columns": "x | Q in u½Å | the cell's energy in eV above its own minimum, of B_Al(+1) | of B_Al(0). Brackets mark a point that the curve leaves out, as one charge's electrons are changing their state there or before it, and a dash one that wasn't obtained.", "points": ["-0.94 | -2.91 | 2.597 | 4.987", "-0.69 | -2.14 | 1.400 | 3.605", "-0.46 | -1.42 | 0.606 | 2.583", "-0.24 | -0.73 | 0.160 | 1.854", "0.00 | 0.00 | 0.000 | 1.281", "0.20 | 0.62 | 0.103 | 0.924", "0.40 | 1.24 | 0.374 | 0.631", "0.60 | 1.86 | 0.709 | 0.366", "0.80 | 2.47 | (0.895) | 0.127", "1.00 | 3.09 | (0.810) | 0.000", "1.23 | 3.81 | (1.198) | 0.406", "1.27 | 3.93 | (1.399) | 0.614", "1.37 | 4.25 | (2.227) | 1.462", "1.46 | 4.50 | (3.429) | 2.692"]}, "host_crystal": {"primitive_cell_Å": ["3.1071 0.0000 0.0000", "-1.5536 2.6908 0.0000", "0.0000 0.0000 4.9789"], "supercell_matrix": [[-4, 0, 0], [1, -2, 2], [2, 5, 0]], "nearest_image_Å": 12.4, "means_over_directions_in_r²SCAN": {"optical_permittivity": 4.24, "static_permittivity": 8.23, "mean_longitudinal_optical_phonon_meV": 113}, "masses_of_one_band_and_valley_in_HSE06": {"electron": {"density_of_states": 0.3, "harmonic_mean": 0.3}, "hole": {"density_of_states": 1.6, "harmonic_mean": 0.64}}}, "notes_on_the_results": {"notes_with_values_in_HSE06_unless_they_name_another_method": ["In HISS the carrier changes its orbital on the defect between the minima. The curves keep to one orbital, so barriers beyond that change are less sure."]}, "run_times": ["HSE06 relaxation and search for lower electronic states in our DFT code, 3 runs (160 atoms): 16 to 18 s each on one H200.", "HSE06 in our DFT code: both charges' relaxations, the points of both curves, and the searches for lower electronic states (160 atoms): 119 s on one H200.", "HSE06 relaxation of the perfect supercell, and band edges in the primitive cell, in our DFT code (160 atoms): 16 s on one H200.", "HSE06 electron–phonon couplings with the band edges in our DFT code (160 atoms): 71 s on one H200.", "DD-r²SCAN in our DFT code: both charges' relaxations, the points of both curves, and the searches for lower electronic states (160 atoms): 161 s on one H200.", "DD-r²SCAN relaxation of the perfect supercell, and band edges in the primitive cell, in our DFT code (160 atoms): 17 s on one H200.", "HISS in our DFT code: both charges' relaxations, the points of both curves, and the searches for lower electronic states (160 atoms): 188 s on one H200.", "HISS relaxation of the perfect supercell, and band edges in the primitive cell, in our DFT code (160 atoms): 34 s on one H200.", "r²SCAN in our DFT code: both charges' relaxations, the points of both curves, and the searches for lower electronic states (160 atoms): 586 s on 32 vCPUs (Intel Xeon).", "r²SCAN relaxation of the perfect supercell, and band edges in the primitive cell, in our DFT code (160 atoms): 12 s on one H200."]}